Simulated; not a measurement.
{"formula": "Cs3Ba2USe6", "space_group": "C2/m", "property": "refractive index and optical absorption", "method": {"name": "r²SCAN+rVV10 by independent particles, moved to HSE06's gap, without excitons, local fields, phonons or spin–orbit coupling", "program": "dft", "known_error": "We have no test on magnets, and in our tests on 54 other crystals with direct gaps over 1.2 eV, it missed the refractive index measured below the gap by 3% on average."}, "notes": ["In a magnet one shift for all transitions is crude, and those within an ion's own shell, which colour many such crystals, are missing. With uranium, spin–orbit coupling could lower the edge by anything from almost nothing to about 1.2 eV, and no value from this spectrum is corrected for that. If p, d or f levels of uranium form a band edge, spin–orbit coupling mixes them, which can brighten a weak or forbidden transition, though not one that parity forbids. r²SCAN+rVV10 misplaces the f levels of uranium, so the transitions from or to them are unreliable.", "Spin–orbit coupling, which is left out, splits a partly filled f shell, and may change the gap and this spectrum markedly.", "The onsets share the error of HSE06's gap. We have no test on such magnets, and in our tests on four magnetic dioxides of actinides HSE06 missed the measured gap by 0.3 eV on average.", "The remaining notes are on the crystal's structure and ground state.", "A partly filled 5f shell has several states in r²SCAN, and a calculation can end in one that is up to 0.1 eV per atom above the lowest, with another gap and another ranking of the magnetic orders.", "The ground state's moments on uranium are the spins alone, without the orbital moments that spin–orbit coupling brings. The real moments on uranium, and their order, may be quite different, or they may vanish.", "r²SCAN puts the filled 5f levels of uranium too high and the empty ones too low, so the real gap may be much wider than r²SCAN's.", "With spin–orbit coupling a gap in r²SCAN+rVV10 is usually too narrow, so it needn't be nearer the real one than the gap without.", "r²SCAN+rVV10 can choose the wrong magnetic order, or give one to a crystal that really has none."], "caution": "The crystal's structure or ground state is in some doubt; see the notes after the results.", "structure": {"cell": {"a": 7.953, "b": 13.705, "c": 8.619, "beta": 107.78}, "sites": [["Cs", "2a", 0, 0, 0], ["Cs", "4g", 0, 0.3231, 0], ["Ba", "4h", 0, 0.1655, 0.5], ["U", "2d", 0, 0.5, 0.5], ["Se", "4i", 0.2798, 0, 0.6985], ["Se", "8j", 0.2088, 0.3554, 0.6934]], "relaxed_in": "r²SCAN+rVV10", "starting_structure": "a calculated one from the Alexandria database"}, "values": {"refractive_index_at_long_wavelengths": 2.18, "electronic_permittivity": 4.74, "refractive_index_at_589_nm": 2.36, "refractive_index_at_589_nm_by_polarisation": {"perpendicular to the ab plane": 2.31, "along b": 2.38, "along a": 2.39}, "birefringence_at_long_wavelengths": 0.048, "birefringence_at_589_nm": 0.075, "abbe_number": null, "onset_of_direct_absorption_at_1_per_μm_eV": 2.49, "onset_above_band_gap_eV": 0.23, "onset_of_direct_absorption_at_10_per_μm_eV": 2.93, "direct_absorption_at_589_nm_per_μm": 0, "efficiency_of_an_ideal_solar_cell_0.5_μm_thick_by_direct_absorption_percent": 11.7}, "ground_state": {"method": "r²SCAN+rVV10", "program": "dft", "energy_above_hull_meV_per_atom": 0, "magnetic_order": "antiferromagnetic"}, "notes_on_the_results": {"notes": ["Every transition is moved up by 0.86 eV, which makes the least direct gap 2.28 eV, as in HSE06. The band gap in HSE06 is 2.25 eV, and without phonons nothing is absorbed between the two.", "The transition across r²SCAN+rVV10's least direct gap is forbidden or nearly so: its Kane energy 2|p|²/m is under 0.01 eV. The first transition at that point whose mean Kane energy is 1 eV or more lies 2.35 eV higher.", "The polarisations' onsets lie close together: their spread, from where one reaches 1 per μm to where all do, is 0.08 eV.", "Up to 9 eV, the mean ε₂, smoothed by 0.1 eV, has 5 peaks, of which the lowest in energy and the most prominent are 2.5 at 3.1 eV, 3.8 at 4.3 eV, 4.9 at 4.8 eV and 5.9 at 7.4 eV.", "The mean index rises by 0.3530 from 656 to 486 nm, for an Abbe number of 3.9, which doesn't count, since the crystal absorbs at or near those wavelengths.", "Sunlight (AM1.5G) offers 9.7 mA/cm² above the band gap of 2.25 eV, of which a film 500 nm thick on a mirror, with no reflection at its front, absorbs 6.6. With only the radiative loss of a perfect absorber with that gap, a film's efficiency would be 11.7%.", "The remaining notes are on the crystal's structure and ground state.", "The spins lie 7.9 Å or more apart and hardly couple, so they would be paramagnetic at all but the lowest temperatures.", "The ground state's band edges weren't searched for again with spin–orbit coupling, so its gap with that may be too wide."]}, "run_times": {"this_property": ["HSE06 single point with band energies, 2 runs (24 atoms, 8 k-points, bands at 6 k-points, spin-polarised): 21 to 25 min each on 32 vCPUs (Intel Xeon).", "PBEsol+U single point, 2 runs (24 atoms, 4 k-points, spin-polarised): 42 s to 5.6 min each on 4 vCPUs (Intel Xeon).", "PBEsol+U search for the lowest filling of the orbitals (24 atoms, 4 k-points, spin-polarised, light settings): 3.1 min on 4 vCPUs (AMD EPYC).", "r²SCAN+rVV10 single point with independent-particle optics, 2 runs (24 atoms, 48 k-points, spin-polarised): 2.5 min (1 k-point for the optics, 85 empty bands) and 1.7 h (194 empty bands, k·p interpolation between the k-points) on 16 vCPUs (Intel Xeon).", "Together these used 53 vCPU-hours."]}}